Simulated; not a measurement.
{"formula": "SrPdBr5", "space_group": "C2/c", "property": "band gap", "method": {"name": "HSE06, without phonons or spin–orbit coupling", "program": "dft", "known_error": "We have no test on such magnets, and in our tests on 44 magnetic insulators of 3d metals HSE06 missed the measured gap by 0.7 eV on average."}, "notes": ["Whether the gap is direct is judged in the zone of the magnetic cell, which is twice as large as the crystal's primitive cell and folds its bands.", "The remaining notes are on the crystal's structure and ground state.", "r²SCAN+rVV10 can choose the wrong magnetic order, or give one to a crystal that really has none."], "values": {"band_gap_eV": 1.04, "gap_type": "indirect", "least_direct_gap_eV": 1.1, "sizes_of_the_largest_moments_within_atomic_spheres_μB": {"Pd": 0.38}}, "structure": {"cell": {"a": 9.239, "b": 10.163, "c": 9.907, "beta": 111.77}, "sites": [["Sr", "4e", 0, 0.0679, 0.25], ["Pd", "4c", 0.25, 0.25, 0], ["Br", "4e", 0, 0.7675, 0.25], ["Br", "8f", 0.0693, 0.3218, 0.1158], ["Br", "8f", 0.2191, 0.0171, 0.0636]], "relaxed_in": "r²SCAN+rVV10", "starting_structure": "a calculated one from the Alexandria database"}, "ground_state": {"method": "r²SCAN+rVV10", "program": "dft", "energy_above_hull_meV_per_atom": 40, "band_gap_eV": 0.08, "magnetic_order": "antiferromagnetic"}, "run_times": {"this_property": ["HSE06 single point with band energies, 2 runs (28 atoms, 8 k-points, bands at 5 k-points, spin-polarised): 59 to 69 s each on 32 vCPUs."]}}